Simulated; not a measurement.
{"formula": "Na2PaCl6", "space_group": "P4_2/mnm", "property": "magnetic ordering temperature, exchange couplings and magnons", "method": {"name": "r²SCAN+rVV10 fit to collinear orders' energies, with a classical Monte Carlo", "program": "The DFT code and UppASD 6.0.2", "known_error": "Our tests had too few crystals with such spins to give its error."}, "notes": ["These values belong to the calculated collinear order, which may well not be the real one, and another order would have others.", "The couplings are from the energies of collinear orders, with the relaxed crystal held. 10 runs were made, in cells of up to 36 atoms. The k-meshes have 12 to 18 points.", "The Curie–Weiss temperature is much rougher than an ordering temperature, and can have the wrong sign where couplings compete.", "With the same couplings, quantum spins S would have mean-field and Curie–Weiss temperatures (S + 1)/S times as large as these classical ones.", "The remaining notes are on the crystal's structure and ground state.", "Few compounds of Pa have been made, so a missing competing phase is likelier than usual.", "A partly filled 5f shell has several states in r²SCAN, and a calculation can end in one that is up to 0.1 eV per atom above the lowest, with another gap and another ranking of the magnetic orders.", "r²SCAN puts the filled 5f levels of protactinium too high and the empty ones too low, so the real gap may be much wider than r²SCAN's, as it was by 1.5 to 2 eV in our tests of three dioxides.", "With spin–orbit coupling a gap in r²SCAN+rVV10 is usually too narrow, so it needn't be nearer the real one than the gap without.", "r²SCAN+rVV10 can choose the wrong magnetic order, or give one to a crystal that really has none."], "caution": "The crystal's structure or ground state is in some doubt; see the notes after the results.", "structure": {"cell": {"a": 6.412, "c": 12.277}, "sites": [["Na", "4e", 0, 0, 0.334], ["Pa", "2a", 0, 0, 0], ["Cl", "4f", 0.2926, 0.2926, 0], ["Cl", "8j", 0.3029, 0.3029, 0.3402]], "relaxed_in": "r²SCAN+rVV10", "starting_structure": "a calculated one from the Open Quantum Materials Database"}, "values": {"curie_temperature_K": null}, "ground_state": {"method": "r²SCAN+rVV10", "program": "dft", "energy_above_hull_meV_per_atom": 0, "magnetic_order": "ferromagnetic", "kind_of_order_is_decided_in_this_method": false}, "notes_on_the_results": {"notes": ["Because of the f moments of Pa, none of the figures below is given as a value.", "They are fitted to E = −Σ J e·e over pairs of unit vectors, so a positive J favours parallel spins. There are 3 couplings, out to 9.1 Å, which take in those of longer bonds. The fit has no separate term for one bond within that reach, at 9.07 Å, so its coupling is either missing or taken in by others. The fit misses the energies by 0.00 meV per spin, where those energies span 0.10 meV per spin. The spins are Pa 1.0 μB, by the orders' net moments. Spin–orbit coupling is left out, and the functional describes the f moments of Pa badly, so what follows may be far from the truth.", "The chief couplings in meV, each with the first atom's number of such neighbours: Pa–Pa 0.00 (4 at 6.41 Å), +0.01 (8 at 7.63 Å), −0.02 (2 at 9.07 Å).", "All of one atom's couplings add up to: Pa +0.06 meV.", "Cooled in UppASD, the model ends in a spiral or canted state, under 0.01 meV per spin below this order. That gain is 9.0% of the cooled state's energy. In that state the Pa–Pa pairs at 7.63 Å that are parallel in this order have a mean cosine of +0.70, and the Pa–Pa pairs at 9.07 Å that are parallel in this order have a mean cosine of 0.00.", "In a classical Monte Carlo (UppASD) the cooled state orders at 0.11 K, against 0.27 K in mean field. That state isn't the collinear order that was calculated. The Curie–Weiss temperature is +0.24 K for these classical spins.", "The remaining notes are on the crystal's structure and ground state.", "The ground state's moments on protactinium are the spins alone, without the orbital moments that spin–orbit coupling brings. The real moments on protactinium, and their order, may be quite different, or they may vanish.", "The magnetic order is undecided, since the lowest states are too close to rank with confidence."]}, "run_times": {"this_property": ["r²SCAN+rVV10 single point, 2 runs (18 atoms, 18 k-points, spin-polarised): 24 to 28 s each on 4 vCPUs (Intel Xeon).", "r²SCAN+rVV10 single point, 8 runs (36 atoms, spin-polarised): from 14 s to 37 s (both of those: 12 k-points) on 16 vCPUs (Intel Xeon), summing to 3.1 min.", "UppASD, classical Heisenberg Monte Carlo temperature scan with the model's ground state (2 spins and 14 couplings per cell, supercells of some thousands of spins): 16 s on 16 vCPUs (Intel Xeon).", "Together these used 58 vCPU-minutes."]}}